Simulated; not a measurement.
{"formula": "CuMgPtO4", "space_group": "Imma", "property": "shifts of the vibrations at Γ with pressure", "method": {"name": "harmonic modes at Γ, from force constants by displacements in r²SCAN, in cells with 2% less and more volume, with the shape and atoms relaxed, in the same magnetic order", "program": "The DFT code, with our own scripts for the modes and their slopes", "known_error": "In our only test on a metal, Sb, the slope was nearly twice the measured one, while in 14 insulators without moments, half of 62 measured slopes, all under 10 cm⁻¹ per GPa, were met within 0.4."}, "notes": ["A Grüneisen parameter is −d ln ν/d ln V, and a slope is that times the frequency over the bulk modulus, both at zero pressure and 0 K.", "Under 50 cm⁻¹ neither a Grüneisen parameter nor a slope counts as a value, since a small error in the forces can change them much.", "In our tests, two codes' Grüneisen parameters differed by up to 0.15 for lines above 170 cm⁻¹, and mostly by up to 0.4 for those from 90 to 150, and none under 90 was compared. For a line near 90 cm⁻¹ that pressure softens fast, they were −5.9 and −4.4.", "In our tests on 20 non-magnetic metals in r²SCAN, 1.5 times the k-points along each axis changed the highest line's Grüneisen parameter by 3% or less in 18, and by 10 and 14% in the other two.", "The magnetic order lowers the symmetry, and so splits some lines. Their means are given.", "The k-points can move a metal's low modes far: in our tests a denser mesh raised one by half in one metal, and made a large imaginary one real in another.", "Wavevectors q are in the reciprocal axes of the conventional cell.", "The values leave out spin–orbit coupling.", "The remaining notes are on the crystal's structure and ground state.", "r²SCAN binds monovalent Cu in oxides too weakly against divalent Cu and the metal, by about 0.1 eV for each Cu atom in our test against measurement. So it makes Cu₂O unstable against CuO and Cu, though the real one is stable.", "The ground state's band edges weren't searched for again with spin–orbit coupling, so its gap with that may be too wide. The ground state's two gaps alone don't show whether spin–orbit coupling has inverted the bands.", "Without a U, r²SCAN can turn an insulating oxide or halide with moments into a metal.", "r²SCAN can give a metal moments that are too large, or that the real one lacks, and can choose the wrong order."], "caution": "Some of these results are doubtful; see the notes after them.", "structure": {"cell": {"a": 5.967, "b": 5.962, "c": 8.702}, "sites": [["Cu", "4e", 0, 0.25, 0.6475], ["Mg", "4c", 0.25, 0.25, 0.25], ["Pt", "4a", 0, 0, 0], ["O", "8h", 0, 0.0127, 0.2312], ["O", "8i", 0.2305, 0.25, 0.0107]], "relaxed_in": "r²SCAN", "starting_structure": "a calculated one, made by putting other elements into a structure from the Materials Project or the Crystallography Open Database and relaxing it with the learned potential PET-OMat"}, "values": {"highest_mode_slope_cm-1_per_GPa": 5.1, "highest_mode_gruneisen_parameter": 1.2, "least_gruneisen_parameter_of_modes_from_50_cm-1": -0.8, "modes": [{"frequency_cm-1": 47, "symmetry": "B3u", "allowed_in": "infrared", "gruneisen_parameter": null, "slope_cm-1_per_GPa": null, "kinetic_energy_and_motion": "Cu 80%"}, {"frequency_cm-1": 83, "symmetry": "B2g", "allowed_in": "Raman", "gruneisen_parameter": 6.5, "slope_cm-1_per_GPa": 3.7, "kinetic_energy_and_motion": "Cu 100%"}, {"frequency_cm-1": 132, "symmetry": "B2u", "allowed_in": "infrared", "gruneisen_parameter": -0.8, "slope_cm-1_per_GPa": -0.8, "kinetic_energy_and_motion": "Pt 78%"}, {"frequency_cm-1": 156, "symmetry": "Au", "allowed_in": "neither Raman nor infrared", "gruneisen_parameter": -0.4, "slope_cm-1_per_GPa": -0.4, "kinetic_energy_and_motion": "Pt 82%"}, {"frequency_cm-1": 161, "symmetry": "B2u", "allowed_in": "infrared", "gruneisen_parameter": 0.1, "slope_cm-1_per_GPa": 0.1, "kinetic_energy_and_motion": "Cu 50%, Pt 31%"}, {"frequency_cm-1": 162, "symmetry": "B3g", "allowed_in": "Raman", "gruneisen_parameter": 0.7, "slope_cm-1_per_GPa": 0.8, "kinetic_energy_and_motion": "Cu 86%"}, {"frequency_cm-1": 178, "symmetry": "Ag", "allowed_in": "Raman", "gruneisen_parameter": 1.31, "slope_cm-1_per_GPa": 1.6, "kinetic_energy_and_motion": "Cu 92%"}, {"frequency_cm-1": 185, "symmetry": "B3u", "allowed_in": "infrared", "gruneisen_parameter": -0.18, "slope_cm-1_per_GPa": -0.2, "kinetic_energy_and_motion": "Mg 61%, O 26%"}, {"frequency_cm-1": 191, "symmetry": "B1u", "allowed_in": "infrared", "gruneisen_parameter": 1.28, "slope_cm-1_per_GPa": 1.7, "kinetic_energy_and_motion": "Cu 63%, Pt 28%"}, {"frequency_cm-1": 263, "symmetry": "B1u", "allowed_in": "infrared", "gruneisen_parameter": 0.72, "slope_cm-1_per_GPa": 1.3, "kinetic_energy_and_motion": "Pt 75%"}, {"frequency_cm-1": 276, "symmetry": "Au", "allowed_in": "neither Raman nor infrared", "gruneisen_parameter": 0.31, "slope_cm-1_per_GPa": 0.6, "kinetic_energy_and_motion": "Mg 76%, O 16%"}, {"frequency_cm-1": 284, "symmetry": "B1g", "allowed_in": "Raman", "gruneisen_parameter": 0.73, "slope_cm-1_per_GPa": 1.4, "kinetic_energy_and_motion": "O 100%"}, {"frequency_cm-1": 317, "symmetry": "B3u", "allowed_in": "infrared", "gruneisen_parameter": 1.1, "slope_cm-1_per_GPa": 2.4, "kinetic_energy_and_motion": "Mg 69%, O 25%"}, {"frequency_cm-1": 322, "symmetry": "B1u", "allowed_in": "infrared", "gruneisen_parameter": 1.23, "slope_cm-1_per_GPa": 2.7, "kinetic_energy_and_motion": "Mg 70%"}, {"frequency_cm-1": 333, "symmetry": "B2g", "allowed_in": "Raman", "gruneisen_parameter": 2.09, "slope_cm-1_per_GPa": 4.8, "kinetic_energy_and_motion": "O 100%"}, {"frequency_cm-1": 345, "symmetry": "B2u", "allowed_in": "infrared", "gruneisen_parameter": 1.35, "slope_cm-1_per_GPa": 3.2, "kinetic_energy_and_motion": "Mg 71%, Cu 19%"}, {"frequency_cm-1": 358, "symmetry": "Ag", "allowed_in": "Raman", "gruneisen_parameter": 1.92, "slope_cm-1_per_GPa": 4.7, "kinetic_energy_and_motion": "O 95%"}, {"frequency_cm-1": 406, "symmetry": "B3g", "allowed_in": "Raman", "gruneisen_parameter": 1.36, "slope_cm-1_per_GPa": 3.8, "kinetic_energy_and_motion": "O 89%"}, {"frequency_cm-1": 429, "symmetry": "Au", "allowed_in": "neither Raman nor infrared", "gruneisen_parameter": 0.11, "slope_cm-1_per_GPa": 0.3, "kinetic_energy_and_motion": "O 87%; stretches Pt–O"}, {"frequency_cm-1": 434, "symmetry": "B3u", "allowed_in": "infrared", "gruneisen_parameter": 1.75, "slope_cm-1_per_GPa": 5.2, "kinetic_energy_and_motion": "O 62%, Mg 38%"}, {"frequency_cm-1": 435, "symmetry": "B1u", "allowed_in": "infrared", "gruneisen_parameter": 1.26, "slope_cm-1_per_GPa": 3.8, "kinetic_energy_and_motion": "Mg 87%"}, {"frequency_cm-1": 461, "symmetry": "B2g", "allowed_in": "Raman", "gruneisen_parameter": 1.05, "slope_cm-1_per_GPa": 3.3, "kinetic_energy_and_motion": "O 100%"}, {"frequency_cm-1": 465, "symmetry": "B2u", "allowed_in": "infrared", "gruneisen_parameter": 1.36, "slope_cm-1_per_GPa": 4.3, "kinetic_energy_and_motion": "O 83%"}, {"frequency_cm-1": 481, "symmetry": "Au", "allowed_in": "neither Raman nor infrared", "gruneisen_parameter": 1.18, "slope_cm-1_per_GPa": 3.9, "kinetic_energy_and_motion": "O 85%; stretches Pt–O"}, {"frequency_cm-1": 483, "symmetry": "B1u", "allowed_in": "infrared", "gruneisen_parameter": 1.27, "slope_cm-1_per_GPa": 4.2, "kinetic_energy_and_motion": "O 86%"}, {"frequency_cm-1": 489, "symmetry": "B3u", "allowed_in": "infrared", "gruneisen_parameter": 1.18, "slope_cm-1_per_GPa": 4.0, "kinetic_energy_and_motion": "O 79%, Mg 16%"}, {"frequency_cm-1": 511, "symmetry": "B2g", "allowed_in": "Raman", "gruneisen_parameter": 1.26, "slope_cm-1_per_GPa": 4.4, "kinetic_energy_and_motion": "O 100%; stretches Pt–O and Cu–O"}, {"frequency_cm-1": 518, "symmetry": "B2u", "allowed_in": "infrared", "gruneisen_parameter": 0.71, "slope_cm-1_per_GPa": 2.5, "kinetic_energy_and_motion": "O 88%; stretches Pt–O"}, {"frequency_cm-1": 525, "symmetry": "B1g", "allowed_in": "Raman", "gruneisen_parameter": 0.43, "slope_cm-1_per_GPa": 1.5, "kinetic_energy_and_motion": "O 100%; stretches Pt–O"}, {"frequency_cm-1": 531, "symmetry": "Ag", "allowed_in": "Raman", "gruneisen_parameter": 0.92, "slope_cm-1_per_GPa": 3.4, "kinetic_energy_and_motion": "O 100%"}, {"frequency_cm-1": 535, "symmetry": "B1u", "allowed_in": "infrared", "gruneisen_parameter": 0.95, "slope_cm-1_per_GPa": 3.5, "kinetic_energy_and_motion": "O 88%; stretches Pt–O"}, {"frequency_cm-1": 548, "symmetry": "B3u", "allowed_in": "infrared", "gruneisen_parameter": 1.02, "slope_cm-1_per_GPa": 3.8, "kinetic_energy_and_motion": "O 82%; stretches Pt–O and Cu–O"}, {"frequency_cm-1": 554, "symmetry": "Ag", "allowed_in": "Raman", "gruneisen_parameter": 0.99, "slope_cm-1_per_GPa": 3.8, "kinetic_energy_and_motion": "O 99%; stretches Pt–O and Cu–O"}, {"frequency_cm-1": 560, "symmetry": "B2u", "allowed_in": "infrared", "gruneisen_parameter": 1.08, "slope_cm-1_per_GPa": 4.1, "kinetic_energy_and_motion": "O 85%; stretches Pt–O and Cu–O"}, {"frequency_cm-1": 560, "symmetry": "B3g", "allowed_in": "Raman", "gruneisen_parameter": 0.59, "slope_cm-1_per_GPa": 2.3, "kinetic_energy_and_motion": "O 99%; stretches Pt–O"}, {"frequency_cm-1": 565, "symmetry": "B1u", "allowed_in": "infrared", "gruneisen_parameter": 1.2, "slope_cm-1_per_GPa": 4.7, "kinetic_energy_and_motion": "O 90%; stretches Pt–O and Cu–O"}, {"frequency_cm-1": 587, "symmetry": "B3g", "allowed_in": "Raman", "gruneisen_parameter": 0.85, "slope_cm-1_per_GPa": 3.4, "kinetic_energy_and_motion": "O 98%; stretches Pt–O and Cu–O"}, {"frequency_cm-1": 619, "symmetry": "Ag", "allowed_in": "Raman", "gruneisen_parameter": 1.05, "slope_cm-1_per_GPa": 4.5, "kinetic_energy_and_motion": "O 98%; stretches Cu–O and Pt–O"}, {"frequency_cm-1": 620, "symmetry": "B1u", "allowed_in": "infrared", "gruneisen_parameter": 1.2, "slope_cm-1_per_GPa": 5.1, "kinetic_energy_and_motion": "O 92%; stretches Cu–O and Pt–O"}], "bulk_modulus_GPa": 146, "percent_change_of_axes_for_1_percent_of_volume": {"a": 0.48, "b": 0.27, "c": 0.25}}, "ground_state": {"method": "r²SCAN", "program": "dft", "energy_above_hull_meV_per_atom": 72, "magnetic_order": "antiferromagnetic"}, "notes_on_the_results": {"notes": ["If it's really a metal, free electrons largely hide the infrared lines.", "Its harmonic spectrum, by frozen waves, has a mode of 19i cm⁻¹ at q = (1/2, 0, 1/2), so the crystal may distort at 0 K, and all of this is for the undistorted structure. r²SCAN can invent an imaginary mode in a magnetic metal: in our test it gave a stable ferromagnet (hcp Co) a large one, in two programs.", "The remaining notes are on the crystal's structure and ground state.", "Started from a learned potential's guess instead, DFT relaxes the crystal into another form, with space group Imma and 10.74 Å³ per atom, which is 14 meV per atom lower, and which the energy above the hull doesn't count."]}, "run_times": {"this_property": ["r²SCAN relaxation in a fixed cell, 7 runs (28 atoms, 288 k-points, spin-polarised): from 61 s (1 step) to 2.8 min (4 steps) on 16 vCPUs (AMD EPYC), summing to 13 min.", "r²SCAN finite-difference Γ-point phonons with their ground state, 3 runs (28 atoms, 288 k-points, spin-polarised): 4.1 to 4.6 h each on 16 vCPUs (Intel Xeon), summing to 13 h.", "Together these used 212 vCPU-hours."]}}